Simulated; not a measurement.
{"formula": "CsAsOF4", "space_group": "P2_1/c", "property": "spin–orbit splittings at the band edges", "method": {"name": "r²SCAN with spin–orbit coupling", "program": "dft", "known_error": "In our tests on 11 semiconductors with no atom heavier than tellurium, r²SCAN's split-off energies were typically 5% under the measured ones (in Carrier and Wei, arXiv:cond-mat/0403409), while its gaps are usually too narrow, and its spin splittings have had only one test against measurement (Sakano et al., arXiv:1205.3005)."}, "notes": ["The bands, and so the gap, were made self-consistent with spin–orbit coupling, with no atom moved.", "The crystal has an inversion, which with time reversal keeps every level twofold, so no band's spins are split.", "Coordinates of k are in the reciprocal axes of the conventional cell.", "The remaining notes are on the crystal's structure and ground state.", "The gap of a halide in r²SCAN is typically 25 to 35% too narrow, by our tests."], "values": {"r²SCAN_gap_without_the_coupling_eV": 5.05, "r²SCAN_gap_with_the_coupling_eV": 5.05, "valence_top_at": "zone-boundary point k = (0.5, 0, 0)", "conduction_bottom_at": "Γ", "valence_spin_splitting_meV": 0, "valence_spin_splitting_coefficient_α_eV_Å": 0, "conduction_spin_splitting_meV": 0, "conduction_spin_splitting_coefficient_α_eV_Å": 0}, "structure": {"cell": {"a": 5.179, "b": 6.489, "c": 14.145, "beta": 96.16}, "sites": [["Cs", "4e", 0.0984, 0.1216, 0.1558], ["As", "4e", 0.4662, 0.609, 0.0779], ["O", "4e", 0.2968, 0.0869, 0.5053], ["F", "4e", 0.2238, 0.6168, 0.1563], ["F", "4e", 0.3009, 0.685, 0.5159], ["F", "4e", 0.3543, 0.2022, 0.854], ["F", "4e", 0.376, 0.5764, 0.8426]], "relaxed_in": "r²SCAN", "starting_structure": "a calculated one from the Materials Project"}, "ground_state": {"method": "r²SCAN", "program": "dft", "energy_above_hull_meV_per_atom": 0, "magnetic_order": "none"}, "notes_on_the_results": {"notes": ["Without the coupling, neither edge is a threefold level that lies clear of the other bands, so no split-off energy is given."]}, "run_times": {"this_property": ["r²SCAN+SOC single point with band energies (28 atoms, 24 k-points, with a search for the band edges over many further k-points): 29 s on 16 vCPUs (AMD EPYC)."]}}